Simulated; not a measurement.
{"formula": "MgRhSn2", "space_group": "Cmcm", "property": "relaxed structure and formation energy", "method": {"name": "r²SCAN", "program": "dft", "known_error": "On alloys and other crystals with few anions or none in our tests, it missed measured formation enthalpies by 0.05 eV per atom and volumes by 1.5% on average. Its competing phases and elements may have used one too. Put on one zero, their energies agreed within 0.13 meV per atom in nine of ten, but about one magnetic run in fifty ended in another state."}, "notes": ["A learned potential took the relaxation's first steps, and DFT finished it. No distortion of lower symmetry was looked for, except any that an order of spins or orbitals brings, so the crystal may be unstable against one.", "The values with spin–orbit coupling rest on a further run, with no atom moved. All the others leave it out.", "The hull is built from a list of measured and predicted phases of these elements, in the same method. Most of those were relaxed by a learned potential and then loosely by DFT, which in a few left the potential's cell as it was.", "In our tests the cohesive energies of 22 transition metals missed by 0.4 eV per atom on average, and a compound carries its elements' errors in proportion.", "The states at the Fermi level are averaged over about 0.1 eV.", "The formation energy is relative to hcp Mg, fcc Rh and grey Sn.", "Our list of phases has no other structure of this formula, so none was compared.", "r²SCAN puts grey tin, the reference for Sn, about 0.1 eV per atom too far below white tin, the metal (against the real difference in Mehl et al., arXiv:2010.07168). So a metal's formation energy can be about 0.1 eV too high for each Sn atom, as our fit to measured intermetallics also finds, with a wide scatter. That changes its energy above the hull only where elemental Sn is a competing phase."], "values": {"formation_energy_eV_per_atom": -0.402, "energy_above_hull_meV_per_atom": 0, "cohesive_energy_eV_per_atom": 3.82, "band_gap_eV": 0.0, "states_at_fermi_level_per_eV_per_atom": 0.32, "unenhanced_sommerfeld_coefficient_mJ_per_K2_per_mol_of_atoms": 0.75, "density_g_per_cm3": 7.44, "volume_Å3_per_atom": 20.34, "magnetic_order": "none", "formation_energy_with_spin_orbit_eV_per_atom": -0.399, "band_gap_with_spin_orbit_eV": 0.0, "states_at_fermi_level_with_spin_orbit_per_eV_per_atom": 0.31, "dimensions_of_bonding": 3, "is_polar": false, "nearest_neighbours_Å": {"Rh–Sn": 2.72, "Mg–Rh": 2.8}, "neighbours": {"Mg": "3 Rh (1 at 2.80 and 2 at 2.94 Å) and 10 Sn (4 at 3.24, 2 at 3.31 and 4 at 3.34 Å)", "Rh": "6 Sn (4 at 2.72 and 2 at 2.78 Å) and 3 Mg (1 at 2.80 and 2 at 2.94 Å)", "Sn": "3 Rh (2 at 2.72 and 1 at 2.78 Å), 4 Sn (1 at 2.92, 2 at 3.02 and 1 at 3.32 Å) and 5 Mg (2 at 3.24, 1 at 3.31 and 2 at 3.34 Å)"}, "lowest_mixture_of_other_formulas": [{"formula": "RhSn2", "space_group": "Fm-3m", "share_of_atoms": 0.562, "formation_energy_eV_per_atom": -0.407, "structure_is_by_analogy": true}, {"formula": "Mg2RhSn", "space_group": "P6_3/mmc", "share_of_atoms": 0.25, "formation_energy_eV_per_atom": -0.479, "structure_is_from": "OQMD"}, {"formula": "Mg2Sn", "space_group": "Fm-3m", "share_of_atoms": 0.188, "formation_energy_eV_per_atom": -0.26, "structure_is_from": "the Materials Project"}], "energy_above_that_mixture_meV_per_atom": -4}, "structure": {"cell": {"a": 4.045, "b": 9.867, "c": 8.151}, "sites": [["Mg", "4c", 0, 0.067, 0.25], ["Rh", "4c", 0, 0.7828, 0.25], ["Sn", "8f", 0, 0.3571, 0.0462]], "relaxed_in": "r²SCAN", "before_relaxation": {"source": "a calculated one from the Alexandria database", "space_group": "Cmcm", "cell": {"a": 4.101, "b": 9.917, "c": 8.211}, "sites": [["Mg", "4c", 0, 0.0668, 0.25], ["Rh", "4c", 0, 0.7819, 0.25], ["Sn", "8f", 0, 0.357, 0.0475]]}}, "notes_on_the_results": {"notes": ["The relaxed crystal is itself among the listed phases, one built by analogy with a form of CaRhSn₂.", "No moments survive from a start with parallel spins."]}, "run_times": {"relaxation_and_ground_state": ["The learned potential PET-MAD, first guess at the structure, which DFT may not use (8 atoms): 14 s on 4 vCPUs (AMD EPYC).", "r²SCAN single point, 4 runs (8 atoms): from 10 s (72 k-points, spin-polarised) to 23 s (576 k-points) on 4 vCPUs (AMD EPYC), summing to 58 s.", "r²SCAN relaxation, 2 runs (8 atoms): 11 s (240 k-points, 7 steps) and 16 s (576 k-points, 6 steps) on 16 vCPUs (AMD EPYC).", "r²SCAN single point with band energies (8 atoms, 320 k-points, bands at 238 k-points): 10 s on 16 vCPUs (AMD EPYC).", "r²SCAN single point with density of states (8 atoms, 108 k-points, 864-point k-mesh for the density of states): 19 s on 4 vCPUs (AMD EPYC).", "r²SCAN+SOC single point with density of states (8 atoms, 108 k-points, 864-point k-mesh for the density of states): 31 s on 16 vCPUs (AMD EPYC).", "Together these used 24 vCPU-minutes."]}}